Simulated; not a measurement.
{"film": "Rh", "face": "Rh(111)", "precursor": "Rh(C2H4)2Cp", "co_reactants": ["(CH3)2NNH2"], "abbreviations": {"CpH": "cyclopentadiene, C5H6", "Cp": "cyclopentadienyl, C5H5"}, "about": "A calculated cycle of thermal atomic layer deposition (ALD), in growth on one face of the film itself, so it says nothing of nucleation on another material. Its values are calculated, and use a measurement only where they say so. The precursor and the process may never have been tried, and volatility wasn't calculated. * marks an adsorbed species, (g) a gas and (s) a solid. Formulas show which atoms are joined, and no multiple bonds.", "caveat": "In rev-vdW-DF2's tests of this slab with Cl, CO and an adatom, a finer k-mesh than the energies' moved an energy of adsorption by up to 0.01 eV (0.6%), a wider cell (where the site was the same) by 0.04 eV (2.1%), and more held layers by 0.06 eV (3.0%), where the percentages are of those energies' mean size. The clean slab has no moment in rev-vdW-DF2, but r²SCAN+rVV10 has a magnetic state that is 3 meV an atom lower, which isn't used.", "series": ["Thermal ALD on Rh(111) with (CH3)2NNH2, in which the metal's precursor changes", "Thermal ALD on Rh(111) from Rh(C2H4)2Cp, in which the co-reactant changes", "Thermal ALD from Rh(C2H4)2Cp and (CH3)2NNH2, in which the film or its face changes"], "conditions": "Rh(C2H4)2Cp at 10 Pa for 2 s, then (CH3)2NNH2 at 100 Pa for 10 s, each followed by 5 s in vacuum.", "method": {"slab": "The slab was cut from the crystal at rev-vdW-DF2's lattice (a = 3.811 Å), and is 6.6 Å thick, with its lowest 50% of atoms held.", "dft": "Plane-wave PAW DFT in our DFT code. Each adsorbed fragment and each step was calculated alone on a slab about 11 to 14 Å wide. Learned potentials proposed poses and paths, and rev-vdW-DF2 gave the structures and the adsorbates' harmonic vibrations. r²SCAN+rVV10, optB88-vdW and RPBE are single points on those. optB88-vdW is close kin to rev-vdW-DF2, so their agreement shows little. RPBE has no dispersion, and can leave a molecule unbound on those structures, which acts as a false barrier to its landing, so its kinetics means little for bulky precursors.", "network": "The steps were listed by rule: the loss of each ligand, the scissions of small fragments, chosen transfers of H and of ligands, and the ways to volatile products. A step outside that list may be faster. A metal complex or silane that any of our cycles doses is taken only in the pose in which it lands, even where a step makes it on the face. Some have a form that is lower by 0.2 to about 2 eV, so such a step can be far too slow. A larger ligand breaks down only by the one or two routes that a rough search with the learned potential PET-MAD found easiest, and takes H in one order. That choice matters: for one Ru precursor, adding other cycles' carbon fragments cut the growth 7 to 600 times, and the precursor's own deposition thousands of times.", "rates": "Harmonic transition-state theory, on the adsorbates' own modes less a saddle's lowest, with those under 50 cm⁻¹ raised to that, and ideal gases with their full entropy. There's no tunnelling, and equivalent paths count once. Diffusion and a molecule's landing in its adsorbed state are assumed to have no barrier. An atom joins or leaves a solid, with no barrier, as a bare adatom. On a flat face a lone one usually lies well above the solid, so the last ligand may leave more easily at a real step or island. A metal atom can also do so with one of the face's O, as at a kink, and in a further run with one halogen. Either can give etching, which may or may not be real. Where DFT's layers of a compound film's own elements, or of Al or Zn, gather into islands, atoms also pass straight between those and the solids, which can speed etching as well as growth, though a step's values are a lone adatom's. Other atoms first have to leave theirs.", "simulation": "Our own mean-field rate equations, with 15 sites a nm² and nothing fitted to measurements, ran from the clean face for up to 100 cycles. Residues can go on building up for thousands, so even a growth that isn't marked as still changing may later fall, or stop. By-products never return, one with a metal, Si or B but no C or H leaves no faster than its vapour pressure in that functional allows (where it isn't also a reactant, and the calculated solids and 100 Pa of O2 can make it up; RPBE's is often many powers of ten above the others', and can give false etching), and the face keeps its structure. In a cycle, residues stay on top and block the face, and a solid that their chemical potentials favour is only noted. The precursor was also run by itself, on the steps that all its cycles on this face share, and once more with its metal's carbides, nitrides, oxides and phosphides free to grow and one atomic layer of the film within reach. Any carbon of its own can also become graphite, with no barrier, in a third such run, and in no other. In those three its own O, and its N except on a nitride, are crowded as its other fragments are. No other solid has a surface of its own, so the model can miss the growth of an oxide that ends a real window. The cycles ended sooner only where they repeated exactly, or were very slow to integrate. Any others are marked as still changing if their deposit varied by over 5% plus 0.005 atoms a nm² in the last 30, unless they swing. A swing's mean can depend on the time steps. Bare foreign adatoms that are under 1e-20 a site name no solid, unless the face also holds islands of them, or bare carbon chains.", "crowding": "A fragment's binding weakens as in DFT's layers of it, or of one with the same two or more atoms other than H, and steeply beyond the densest, which a small cell can make too sharp for a large ligand. Any other, and NH3, is raised by the layer's spreading pressure times its van der Waals footprint, and if it's volatile by at most its binding. Any attraction in DFT's layers is left out, unless single atoms gather into islands. A gas with a calculated vapour pressure counts as volatile above 1e-4 Pa, a sharp switch that can itself start or stop the growth. Only this cycle's own layers lend their curves, so another cycle on this face may crowd the same fragment differently. A molecule that may lie on top of the layer takes almost no room, so one that evaporates slowly can pile up past a layer. A metal complex's saddle is raised as its reactants are, and any other by the mean of its two sides. There are no hydrogen bonds between unlike species, so NH3 and H2O are hindered too much. In 5678 of our rev-vdW-DF2 calculations of a fragment or a saddle in a layer of another, made after this rule was chosen, the mean rise was 0.52 eV, and 0.80 eV by this rule, whose mean error was 0.50 eV (77% of the rises' mean size). 40% of those layers were of O, CO, Cl or F, and 75% on pure metals. A full layer can jam, since a step's products need their whole size in it, which can give a false lack of growth. Growth can be very sensitive to those sizes: making one residue 7% smaller cut one cycle's a hundredfold, and giving fragments that differ only in H their own sizes, in place of one, moved some onsets by over 200 K, in several functionals alike. The model also assumes that H crowds only H, that bare metal atoms crowd only each other, that a co-reactant's own O, N, halogen, Si, B, Al or Zn species crowd only each other (but for O beside a halide or oxide precursor), and that all the rest crowd each other. In DFT's layers those groups do crowd each other. The assumption stands in for a real layer's defects and for reactions on top of it, so the groups' amounts can add up to more than a real face holds. One further run has a single group. Where a layer was calculated in two cells, and its lone fragment binds more strongly in the wider one than in the narrower, that gain is left out, as is any smaller repulsion."}, "checks_against_measurements": ["This model missed our pass mark against published processes (70% of each outcome right, and temperatures within 50 K, better than guessing their median and 75% in order). So did an earlier version, whose cases guided its changes. It ran at its own doses, on flat faces, and is fitted to no case, but wasn't built blind to any. Growth counted, self-limited or not, at any temperature that the paper tried, unless one foreign solid stayed favoured. The figures are rev-vdW-DF2's. Its new cases are too few for a pass. Of 6 processes that grew the metal, it grew it in 3, but all of those are just old cases with one more dose. In 6 that grew an oxide or a nitride, it grew no metal, but nothing else either. For 7 precursors, its temperatures of decomposition were a mean 219 K from the published ones (42% of the absolute temperature; +162 K with its sign), or 120 K (23%; +40 K) if their carbon can become graphite, against 85 K for guessing their median. Many of the published ones are only upper bounds, and one is disputed. On the old cases, which are no test of the changes, it grew the metal in 19 of the 24 that did (RPBE in 4, and rev-vdW-DF2 in 2 if every adsorbate crowds every other), and wrongly in 3 of the 11 that didn't. It was off by 78 K (16%; +58 K) in 18 lowest reported temperatures of growth, against 47 K for guessing, and by 267 K (50%; +255 K) in 8 of decomposition, or 126 K (24%; +37 K) with graphite, against 86 K. Temperatures outside 50 to 650 °C count as those ends, and without graphite 9 of the 15 precursors didn't decompose below 650 °C. Most of the processes that grew the metal burn the ligands of Ru, Rh or Ir, and none confirms the model's growth from a chloride, or of a silicide or an aluminide.", "Against the tabulated enthalpies of 26 whole reactions of 12 precursors (halides, carbonyls and RuO₄), for each molecule of precursor, the mean absolute error was 1.57 eV (47% of the mean size) in rev-vdW-DF2, 1.59 (47%) in r²SCAN+rVV10, 1.94 (57%) in optB88-vdW and 1.76 (52%) in RPBE. Every one was too far uphill in every method, so the methods' spread doesn't show this error. VASP repeated three of them in all but RPBE, and was a further 0.05 to 0.36 eV uphill (2% to 13% of the error). In rev-vdW-DF2, 93 differences between them of over 0.3 eV (5.1 on average) were 15% off, and 95% had the right sign. So rev-vdW-DF2 missed our pass mark (0.5 eV and 15%). For 3 that burn two precursors' ligands, the mean absolute error was 5.53 eV (8.9% of the mean size) in rev-vdW-DF2, 4.46 (7.1%) in r²SCAN+rVV10, 5.67 (9.1%) in optB88-vdW and 4.88 (7.8%) in RPBE. So rev-vdW-DF2 missed our pass mark (the same).", "Against 15 barriers of small molecules on Ru, Rh, Ir and NiAl, derived from measurements (three are those of functionals that match molecular beams, one of them RPBE), the mean absolute error was 0.41 eV (46% of the mean size) in rev-vdW-DF2, 0.50 (55%) in r²SCAN+rVV10, 0.35 (39%) in optB88-vdW and 0.16 (18%) in RPBE. On average rev-vdW-DF2 put the 7 from the gas 0.56 eV (77%) too low, the 5 splittings on the surface 0.29 eV (31%) too low and the 3 recombinations 0.28 eV (22%) too high. In rev-vdW-DF2, 29 differences between them of over 0.2 eV (0.87 on average) were 58% off, and 86% had the right sign. So rev-vdW-DF2 missed our pass mark (0.2 eV and 25%, with differences under 50% off and 85% right in sign). RPBE met it. Trends between faces are barely tested. No measured case had a halogen, a precursor or a large ligand, or was on Mo or a silicide.", "Against 9 binding energies of H, O and small molecules on Ru, Rh and Ir, derived from measurements, the mean absolute error was 0.33 eV (29% of the mean size) in rev-vdW-DF2, 0.49 (43%) in r²SCAN+rVV10, 0.33 (29%) in optB88-vdW and 0.29 (25%) in RPBE. In rev-vdW-DF2, all of them were too strong. RPBE's error is mostly that of NH₃ and two alkanes, which it binds too weakly or not at all. In rev-vdW-DF2, 7 differences between them of over 0.2 eV (0.61 on average) were 25% off, and 100% had the right sign. So rev-vdW-DF2 missed our pass mark (0.2 eV and 25%, with differences under 50% off and 85% right in sign). Trends between faces are barely tested. No measured case had a halogen, a precursor or a large ligand, or was on Mo or a compound."], "this_network": {"fragments": 83, "steps": {"with a saddle": 124, "with an estimated top": 3}, "layers": 14}, "how_steps_are_given": "Each functional's list is the reaction energy and the barrier (electronic, in eV), and log10 of the rate constant per second at 200, 300 and 400 °C. All are for the bare face, and count from reactants that lie apart, so crowding changes them. A rate is the constant times each reactant's coverage, and a landing's is for one site at its dose's pressure. The bonds and the prefactor are rev-vdW-DF2's, and the prefactor goes with the electronic barrier at 300 °C. The lists of fastest steps rank only scissions, chosen transfers and desorption, and not additions or most other reverse steps, which may be faster.", "cycle": {"simulation": "rev-vdW-DF2's at 475 °C", "outcome": "self-limited growth, with solid C favoured", "its last cycle's balance for each Rh atom, to two figures, without traces but with side reactions, which an endless supply of gas can make huge": "Rh(C2H4)2Cp(g) + 140000 (CH3)2NNH2(g) → Rh(s) + 0.068 HN(CH3)2(g) + 12000 CH3NCH2(g) + 2 C2H4(g) + 0.052 CH2NH(g) + 260000 HCN(g) + 420000 H2(g) + 6200 N2(g) + 61 NH3(g)", "route": "One closed route along that cycle's net flows, for one unit of Rh. Others run beside it, so its net reaction needn't be the balance.", "net": {"reaction": "Rh(C2H4)2Cp(g) + 5 (CH3)2NNH2(g) → Rh(s) + 5 CH3NCH2(g) + 2 C2H4(g) + 5 HCN(g) + 15/2 H2(g)", "electronic energy, and free energy at 200, 300 and 400 °C with each gas at 1 bar, in eV": {"rev-vdW-DF2": [8.94, -2.92, -4.9, -6.9], "r²SCAN+rVV10": [10.34, -1.52, -3.5, -5.5], "optB88-vdW": [8.11, -3.75, -5.73, -7.73], "RPBE": [6.53, -5.33, -7.31, -9.31]}, "agreement": "The functionals agree on the sign at 300 °C, where they differ by up to 3.81 eV, or 71% of its mean size.", "by_other_methods": {"about": "Enthalpy at 298 K, partly from measurement. The gases and the solid's free atoms are in each method, in Gaussians, with rev-vdW-DF2's vibrations. The atoms condense by their elements' measured enthalpies of sublimation (CRC Handbook, 2000), and a compound forms from its elements in rev-vdW-DF2. It has no spin–orbit coupling, whose lowering of a heavy atom would put deposition further downhill. No rate or simulation uses it. Against the tabulated enthalpies of 12 reductions of gaseous halides and oxides by H₂, the mean absolute error was 0.46 eV (20% of the mean size) in ωB97M-V, 0.55 (23%) in ωB97M(2) and 0.35 (15%) in CCSD(T). So ωB97M-V missed our pass mark (0.5 eV and 15%). On the 26 reactions by which the slabs' methods were checked, the mean absolute error was 0.72 eV (21% of the mean size) in ωB97M-V, 0.85 (25%) in ωB97M(2) and 0.32 (9.4%) in CCSD(T). On the 3 that burn ligands, the mean absolute error was 1.68 eV (2.7% of the mean size) in ωB97M-V, 1.68 (2.7%) in ωB97M(2) and 0.32 (2.1%) in CCSD(T) (on the 1 that gave a value). No scored case had Rh or Ir.", "enthalpy_at_25_°C_eV": {"CCSD(T)": 5.47, "ωB97M-V": 6.07, "ωB97M(2)": 6.29}}}, "doses": [{"dose": "Rh(C2H4)2Cp", "sum": "Rh(C2H4)2Cp(g) + 5 N* → Rh(s) + 2 C2H4(g) + 5 HCN(g)", "steps": [{"step": "Rh(C2H4)2Cp(g) → Rh(C2H4)2(Cp)*", "rev-vdW-DF2": [-1.41, 0.0, 3.7, 3.7, 3.7], "r²SCAN+rVV10": [-1.77, 0.0, 3.7, 3.7, 3.7], "optB88-vdW": [-1.38, 0.0, 3.7, 3.7, 3.7], "RPBE": [0.27, 0.27, -3.8, -3.2, -2.7]}, {"step": "Rh(C2H4)2(Cp)* → Rh(C2H4)2* + (Cp)*", "note": "Its top isn't a converged saddle, but is held where a learned potential's was.", "rev-vdW-DF2": [-1.89, 0.54, 8.0, 8.9, 9.6], "r²SCAN+rVV10": [-2.1, 0.61, 7.2, 8.3, 9.0], "optB88-vdW": [-1.87, 0.51, 8.3, 9.2, 9.8], "RPBE": [-1.26, 0.46, 8.8, 9.6, 10.2], "log10_prefactor": 13.7}, {"step": "Rh(C2H4)2* → Rh(C2H4)* + C2H4*", "rev-vdW-DF2": [-0.11, 0.09, 11.3, 11.4, 11.5], "r²SCAN+rVV10": [-0.08, 0.11, 11.2, 11.4, 11.5], "optB88-vdW": [-0.11, 0.11, 11.2, 11.3, 11.4], "RPBE": [-0.23, 0.16, 10.7, 10.9, 11.1], "bonds_at_the_saddle": "Rh–C 2.60 Å", "log10_prefactor": 12.3}, {"step": "(Cp)* → cyclo[CCHCHCHCH]* + H*", "rev-vdW-DF2": [0.69, 1.13, 2.8, 4.7, 6.0], "r²SCAN+rVV10": [0.66, 1.16, 2.6, 4.5, 5.9], "optB88-vdW": [0.74, 1.19, 2.3, 4.2, 5.6], "RPBE": [0.74, 1.19, 2.3, 4.2, 5.6], "bonds_at_the_saddle": "C–H 1.71 Å", "log10_prefactor": 14.7}, {"step": "cyclo[CCHCHCHCH]* → CHCHCHCHC*", "rev-vdW-DF2": [-0.57, 0.85, 4.3, 5.8, 6.9], "r²SCAN+rVV10": [-0.67, 0.87, 4.1, 5.6, 6.7], "optB88-vdW": [-0.51, 0.9, 3.8, 5.4, 6.5], "RPBE": [-0.5, 0.89, 3.9, 5.4, 6.6], "bonds_at_the_saddle": "C–C 1.98 Å", "log10_prefactor": 13.3}, {"step": "CHCHCHCHC* → CCHCHCHC* + H*", "rev-vdW-DF2": [-0.23, 0.39, 10.6, 11.1, 11.6], "r²SCAN+rVV10": [-0.3, 0.35, 11.0, 11.5, 11.9], "optB88-vdW": [-0.21, 0.42, 10.2, 10.8, 11.3], "RPBE": [-0.27, 0.37, 10.8, 11.3, 11.7], "bonds_at_the_saddle": "C–H 1.50 Å", "log10_prefactor": 14.5}, {"step": "CCHCHCHC* → CHCHCHC* + C*", "rev-vdW-DF2": [0.58, 1.68, -4.7, -1.6, 0.5], "r²SCAN+rVV10": [0.44, 1.68, -4.7, -1.7, 0.5], "optB88-vdW": [0.71, 1.69, -4.8, -1.8, 0.4], "RPBE": [0.76, 1.72, -5.2, -2.0, 0.2], "bonds_at_the_saddle": "C–C 2.31 Å", "log10_prefactor": 13.1}, {"step": "CHCHCHC* → CCHCHC* + H*", "rev-vdW-DF2": [-0.25, 0.33, 10.8, 11.2, 11.5], "r²SCAN+rVV10": [-0.31, 0.3, 11.0, 11.4, 11.7], "optB88-vdW": [-0.21, 0.38, 10.2, 10.7, 11.1], "RPBE": [-0.23, 0.36, 10.4, 10.9, 11.3], "bonds_at_the_saddle": "C–H 1.57 Å", "log10_prefactor": 14.1}, {"step": "CCHCHC* → CHCHC* + C*", "rev-vdW-DF2": [0.54, 1.53, -2.7, 0.0, 2.0], "r²SCAN+rVV10": [0.39, 1.54, -2.8, 0.0, 1.9], "optB88-vdW": [0.56, 1.56, -3.1, -0.3, 1.7], "RPBE": [0.59, 1.58, -3.3, -0.4, 1.6], "bonds_at_the_saddle": "C–C 2.08 Å", "log10_prefactor": 13.5}, {"step": "Rh(C2H4)* → Rh* + C2H4*", "rev-vdW-DF2": [0.35, 0.52, 6.8, 7.7, 8.4], "r²SCAN+rVV10": [0.32, 0.46, 7.4, 8.2, 8.8], "optB88-vdW": [0.35, 0.52, 6.7, 7.7, 8.3], "RPBE": [0.61, 0.83, 3.4, 4.9, 6.0], "bonds_at_the_saddle": "Rh–C 2.78 Å", "log10_prefactor": 12.3}, {"step": "CHCHC* → CHC* + CH*", "rev-vdW-DF2": [-0.07, 1.14, 2.0, 4.1, 5.5], "r²SCAN+rVV10": [-0.16, 1.19, 1.5, 3.6, 5.1], "optB88-vdW": [0.0, 1.17, 1.7, 3.8, 5.2], "RPBE": [-0.01, 1.18, 1.6, 3.7, 5.2], "bonds_at_the_saddle": "C–C 2.00 Å", "log10_prefactor": 14.1}, {"step": "C2H4* → C2H4(g)", "times": "2", "rev-vdW-DF2": [1.26, 1.26, 3.3, 5.4, 6.9], "r²SCAN+rVV10": [1.49, 1.49, 0.7, 3.3, 5.1], "optB88-vdW": [1.23, 1.23, 3.6, 5.7, 7.2], "RPBE": [0.51, 0.51, 11.2, 12.0, 12.5], "log10_prefactor": 16.5}, {"step": "CHC* → C2* + H*", "rev-vdW-DF2": [0.56, 1.32, 0.6, 2.9, 4.5], "r²SCAN+rVV10": [0.49, 1.31, 0.7, 2.9, 4.5], "optB88-vdW": [0.6, 1.36, 0.2, 2.6, 4.2], "RPBE": [0.59, 1.35, 0.3, 2.6, 4.2], "bonds_at_the_saddle": "C–H 1.63 Å", "log10_prefactor": 14.5}, {"step": "C2* → 2 C*", "rev-vdW-DF2": [-0.73, 1.01, 2.3, 4.2, 5.5], "r²SCAN+rVV10": [-0.9, 0.97, 2.8, 4.5, 5.8], "optB88-vdW": [-0.69, 1.02, 2.2, 4.1, 5.4], "RPBE": [-0.64, 1.04, 2.0, 3.9, 5.2], "bonds_at_the_saddle": "C–C 2.29 Å", "log10_prefactor": 13.0}, {"step": "CH* → C* + H*", "rev-vdW-DF2": [0.28, 1.03, 3.5, 5.2, 6.4], "r²SCAN+rVV10": [0.17, 0.98, 3.9, 5.6, 6.8], "optB88-vdW": [0.35, 1.09, 2.8, 4.6, 5.9], "RPBE": [0.37, 1.1, 2.7, 4.5, 5.9], "bonds_at_the_saddle": "C–H 1.61 Å", "log10_prefactor": 14.2}, {"step": "C* + N* → CN*", "times": "5", "rev-vdW-DF2": [0.47, 1.88, -6.2, -2.8, -0.4], "r²SCAN+rVV10": [0.58, 2.05, -8.1, -4.3, -1.6], "optB88-vdW": [0.36, 1.87, -6.2, -2.8, -0.3], "RPBE": [0.3, 1.81, -5.5, -2.2, 0.2], "bonds_at_the_saddle": "C–N 1.84 Å", "log10_prefactor": 13.7}, {"step": "CN* + H* → HCN*", "times": "5", "rev-vdW-DF2": [-0.02, 0.82, 4.6, 6.1, 7.2], "r²SCAN+rVV10": [0.11, 0.87, 4.0, 5.6, 6.8], "optB88-vdW": [-0.05, 0.84, 4.4, 5.9, 7.0], "RPBE": [-0.04, 0.81, 4.6, 6.1, 7.2], "bonds_at_the_saddle": "C–H 1.44 Å", "log10_prefactor": 13.3}, {"step": "HCN* → HCN(g)", "times": "5", "rev-vdW-DF2": [1.53, 1.53, 0.9, 3.6, 5.5], "r²SCAN+rVV10": [1.79, 1.79, -1.9, 1.4, 3.6], "optB88-vdW": [1.42, 1.42, 2.1, 4.7, 6.4], "RPBE": [0.79, 0.79, 8.8, 10.2, 11.1], "log10_prefactor": 17.1}, {"step": "Rh* → Rh(s)", "reaction_energy_eV": {"rev-vdW-DF2": -1.55, "r²SCAN+rVV10": -1.62, "optB88-vdW": -1.47, "RPBE": -1.36}}]}, {"dose": "(CH3)2NNH2", "sum": "5 (CH3)2NNH2(g) → 5 CH3NCH2(g) + 15/2 H2(g) + 5 N*", "steps": [{"step": "(CH3)2NNH2(g) → (CH3)2NNH2*", "times": "5", "rev-vdW-DF2": [-1.7, 0.0, 5.0, 5.0, 4.9], "r²SCAN+rVV10": [-1.99, 0.0, 5.0, 5.0, 4.9], "optB88-vdW": [-1.72, 0.0, 5.0, 5.0, 4.9], "RPBE": [-0.36, 0.0, 3.1, 2.7, 2.4]}, {"step": "(CH3)2NNH2* → N(CH3)2* + NH2*", "times": "5", "rev-vdW-DF2": [-1.04, 0.38, 10.2, 10.8, 11.2], "r²SCAN+rVV10": [-1.17, 0.48, 9.1, 9.9, 10.4], "optB88-vdW": [-1.04, 0.33, 10.8, 11.3, 11.6], "RPBE": [-0.96, 0.33, 10.8, 11.3, 11.6], "bonds_at_the_saddle": "N–N 2.12 Å", "log10_prefactor": 14.1}, {"step": "N(CH3)2* → CH3NCH2* + H*", "times": "5", "rev-vdW-DF2": [-0.31, 0.45, 9.2, 9.8, 10.3], "r²SCAN+rVV10": [-0.35, 0.46, 9.1, 9.8, 10.3], "optB88-vdW": [-0.24, 0.54, 8.2, 9.1, 9.7], "RPBE": [-0.22, 0.53, 8.4, 9.2, 9.8], "bonds_at_the_saddle": "C–H 1.47 Å", "log10_prefactor": 13.8}, {"step": "CH3NCH2* → CH3NCH2(g)", "times": "5", "rev-vdW-DF2": [1.77, 1.77, -0.2, 2.9, 5.1], "r²SCAN+rVV10": [2.03, 2.03, -3.0, 0.6, 3.2], "optB88-vdW": [1.73, 1.73, 0.3, 3.3, 5.5], "RPBE": [0.65, 0.65, 11.7, 12.7, 13.1], "log10_prefactor": 18.5}, {"step": "NH2* → NH* + H*", "times": "5", "rev-vdW-DF2": [-0.28, 0.91, 5.2, 6.6, 7.6], "r²SCAN+rVV10": [-0.34, 0.91, 5.1, 6.5, 7.6], "optB88-vdW": [-0.22, 0.98, 4.4, 6.0, 7.1], "RPBE": [-0.19, 1.01, 4.0, 5.7, 6.8], "bonds_at_the_saddle": "N–H 1.41 Å", "log10_prefactor": 14.6}, {"step": "NH* → H* + N*", "times": "5", "rev-vdW-DF2": [0.08, 1.17, 2.4, 4.3, 5.7], "r²SCAN+rVV10": [-0.01, 1.18, 2.2, 4.2, 5.6], "optB88-vdW": [0.15, 1.23, 1.8, 3.8, 5.3], "RPBE": [0.13, 1.2, 2.0, 4.0, 5.4], "bonds_at_the_saddle": "N–H 1.46 Å", "log10_prefactor": 14.6}, {"step": "2 H* → H2*", "times": "15/2", "rev-vdW-DF2": [0.57, 0.59, 7.6, 8.9, 9.8], "r²SCAN+rVV10": [0.62, 0.63, 7.1, 8.5, 9.4], "optB88-vdW": [0.53, 0.57, 8.1, 9.3, 10.1], "RPBE": [0.53, 0.55, 8.1, 9.3, 10.1], "bonds_at_the_saddle": "H–H 1.17 Å", "log10_prefactor": 14.1}, {"step": "H2* → H2(g)", "times": "15/2", "rev-vdW-DF2": [0.47, 0.47, 9.4, 10.2, 10.7], "r²SCAN+rVV10": [0.65, 0.65, 7.4, 8.6, 9.3], "optB88-vdW": [0.39, 0.39, 10.3, 10.9, 11.3], "RPBE": [0.22, 0.22, 12.0, 12.3, 12.6], "log10_prefactor": 14.3}]}]}, "competing_reactions": {"fastest_steps_of_each_reactant_and_ligand": {"Rh(C2H4)2(Cp)*": [{"step": "Rh(C2H4)2(Cp)* → Rh(C2H4)2* + (Cp)*", "values": "as above"}, {"step": "Rh(C2H4)2(Cp)* → Rh(cyclo[CCHCHCHCH])(C2H4)2* + H*", "rev-vdW-DF2": [-1.73, 0.59, 7.9, 8.8, 9.4], "r²SCAN+rVV10": [-1.95, 0.61, 7.6, 8.6, 9.3], "optB88-vdW": [-1.64, 0.6, 7.7, 8.7, 9.3], "RPBE": [-0.91, 0.58, 8.0, 8.9, 9.5], "bonds_at_the_saddle": "C–H 1.56 Å", "log10_prefactor": 13.9}, {"step": "Rh(C2H4)2(Cp)* + H* → Rh(C2H4)2* + CpH*", "note": "Its top isn't a converged saddle, but is held where a learned potential's was.", "rev-vdW-DF2": [-1.26, 0.9, 3.9, 5.5, 6.7], "r²SCAN+rVV10": [-1.38, 1.0, 2.8, 4.6, 5.9], "optB88-vdW": [-1.32, 0.87, 4.2, 5.8, 6.9], "RPBE": [-0.73, 0.64, 6.6, 7.8, 8.6], "log10_prefactor": 13.5}, {"step": "Rh(C2H4)2(Cp)* → Rh(C2H4)2Cp(g)", "rev-vdW-DF2": [1.41, 1.41, 2.7, 5.2, 6.9], "r²SCAN+rVV10": [1.77, 1.77, -1.2, 2.0, 4.2], "optB88-vdW": [1.38, 1.38, 3.0, 5.5, 7.2], "RPBE": [-0.27, 0.0, 13.0, 13.1, 13.1], "log10_prefactor": 17.6}], "(CH3)2NNH2*": [{"step": "(CH3)2NNH2* → N(CH3)2* + NH2*", "values": "as above"}, {"step": "(CH3)2NNH2* → CH3N(CH2)NH2* + H*", "rev-vdW-DF2": [-0.27, 0.7, 6.5, 7.6, 8.3], "r²SCAN+rVV10": [-0.35, 0.67, 6.8, 7.8, 8.5], "optB88-vdW": [-0.17, 0.81, 5.3, 6.6, 7.5], "RPBE": [-0.1, 0.85, 4.9, 6.2, 7.2], "bonds_at_the_saddle": "C–H 1.45 Å", "log10_prefactor": 13.7}, {"step": "(CH3)2NNH2* → (CH3)2NNH2(g)", "rev-vdW-DF2": [1.7, 1.7, 0.6, 3.6, 5.6], "r²SCAN+rVV10": [1.99, 1.99, -2.4, 1.1, 3.5], "optB88-vdW": [1.72, 1.72, 0.4, 3.4, 5.5], "RPBE": [0.36, 0.36, 13.0, 13.1, 13.1], "log10_prefactor": 18.5}], "C2H4*": [{"step": "C2H4* → CH2CH* + H*", "rev-vdW-DF2": [-0.07, 0.45, 9.0, 9.5, 9.9], "r²SCAN+rVV10": [-0.17, 0.44, 9.0, 9.6, 10.0], "optB88-vdW": [0.08, 0.56, 7.8, 8.6, 9.1], "RPBE": [0.13, 0.62, 7.2, 8.1, 8.7], "bonds_at_the_saddle": "C–H 1.61 Å", "log10_prefactor": 13.5}, {"step": "C2H4* → C2H4(g)", "values": "as above"}, {"step": "C2H4* → 2 CH2*", "rev-vdW-DF2": [0.23, 1.23, 0.4, 2.6, 4.1], "r²SCAN+rVV10": [0.11, 1.25, 0.2, 2.4, 3.9], "optB88-vdW": [0.42, 1.32, -0.6, 1.7, 3.4], "RPBE": [0.47, 1.39, -1.3, 1.1, 2.8], "bonds_at_the_saddle": "C–C 1.97 Å", "log10_prefactor": 13.4}], "(Cp)*": [{"step": "(Cp)* → cyclo[CCHCHCHCH]* + H*", "values": "as above"}, {"step": "(Cp)* → CHCHCHCHCH*", "rev-vdW-DF2": [0.36, 1.14, 1.6, 3.6, 5.0], "r²SCAN+rVV10": [0.31, 1.17, 1.3, 3.3, 4.8], "optB88-vdW": [0.44, 1.2, 0.9, 3.0, 4.5], "RPBE": [0.47, 1.23, 0.6, 2.8, 4.3], "bonds_at_the_saddle": "C–C 1.99 Å", "log10_prefactor": 13.6}]}, "the_precursor_alone": {"about": "One dose and purge of the precursor on the clean face at 400 °C, in rev-vdW-DF2's simulation.", "gases_given_off_less_taken_up_per_nm2": {"H2(g)": 6.1, "C2H4(g)": 2.4, "Rh(C2H4)2Cp(g)": -2.3}, "left_on_each_nm2": {"CCHCHC*": 3.1, "CCHCHCHC*": 0.63, "C*": 0.25}, "one_of_its_routes": "Rh(C2H4)2Cp(g) → Rh(s) + CCHCHCHC* + 2 C2H4(g) + H2(g)", "steps": [{"step": "Rh(C2H4)2Cp(g) → Rh(C2H4)2(Cp)*", "values": "as above"}, {"step": "Rh(C2H4)2(Cp)* → Rh(cyclo[CCHCHCHCH])(C2H4)2* + H*", "values": "as above"}, {"step": "Rh(cyclo[CCHCHCHCH])(C2H4)2* → Rh(C2H4)2* + cyclo[CCHCHCHCH]*", "rev-vdW-DF2": [0.53, 0.53, 7.2, 8.2, 8.9], "r²SCAN+rVV10": [0.51, 0.61, 6.2, 7.4, 8.2], "optB88-vdW": [0.51, 0.51, 7.9, 8.8, 9.4], "RPBE": [0.4, 0.4, 8.7, 9.5, 10.0], "bonds_at_the_saddle": "Rh–C 2.85 Å", "log10_prefactor": 12.9}, {"step": "Rh(C2H4)2* → Rh(C2H4)* + C2H4*", "values": "as above"}, {"step": "cyclo[CCHCHCHCH]* → CHCHCHCHC*", "values": "as above"}, {"step": "CHCHCHCHC* → CCHCHCHC* + H*", "values": "as above"}, {"step": "Rh(C2H4)* → Rh* + C2H4*", "values": "as above"}, {"step": "C2H4* → C2H4(g)", "times": "2", "values": "as above"}, {"step": "2 H* → H2*, with no saddle by assumption", "note": "Many starts of H2* fell apart as they relaxed on the learned potential PET-MAD, so the simulation lets it split and rejoin with no saddle, beside any path that has one. DFT didn't test that.", "reaction_energy_eV": {"rev-vdW-DF2": 0.57, "r²SCAN+rVV10": 0.62, "optB88-vdW": 0.53, "RPBE": 0.53}}, {"step": "H2* → H2(g)", "values": "as above"}, {"step": "Rh* → Rh(s)", "values": "as above"}]}, "by_thermodynamics": {"about": "Each reactant's most favourable overall reaction by itself or with the film, whatever its rate, among the calculated solids and this network's gases, by rev-vdW-DF2's free energy at 300 °C.", "Rh(C2H4)2Cp": {"reaction": "Rh(C2H4)2Cp(g) → Rh(s) + 23/4 C(s) + 13/4 CH4(g)", "electronic energy, and free energy at 200, 300 and 400 °C with each gas at 1 bar, in eV": {"rev-vdW-DF2": [-4.73, -6.01, -6.25, -6.48], "r²SCAN+rVV10": [-4.85, -6.12, -6.36, -6.59], "optB88-vdW": [-4.82, -6.1, -6.34, -6.57], "RPBE": [-3.99, -5.27, -5.51, -5.74]}, "agreement": "The functionals agree on the sign at 300 °C, where they differ by up to 0.85 eV, or 14% of its mean size."}, "(CH3)2NNH2": {"reaction": "(CH3)2NNH2(g) → N2(g) + 2 CH4(g)", "electronic energy, and free energy at 200, 300 and 400 °C with each gas at 1 bar, in eV": {"rev-vdW-DF2": [-1.71, -3.26, -3.54, -3.81], "r²SCAN+rVV10": [-1.76, -3.32, -3.59, -3.87], "optB88-vdW": [-1.83, -3.38, -3.66, -3.94], "RPBE": [-2.3, -3.86, -4.13, -4.41]}, "agreement": "The functionals agree on the sign at 300 °C, where they differ by up to 0.59 eV, or 16% of its mean size."}}, "decomposition_in_the_gas": {"method": "Single points in Gaussian bases in our DFT code, on PBE0-D3(BJ) structures, for the single steps that a search with the learned potential OrbMol-v2 found likeliest. Saddles have transition-state theory's rates, and bonds that break without one a ceiling, from rejoining at every collision. The rates are for 10 Pa of the vapour in 100 Pa of N2, and are forward ones alone, so less is lost where the products rejoin. Surfaces, chains and routes of several steps aren't counted, and can be far faster. Against 5 measured rates of silanes' and aluminium alkyls' eliminations at high pressure, the rates were off by a mean factor of 18.1 in ωB97M-V, 19.8 in PBE0-D3(BJ) and 86.0 in r²SCAN-D4. As free-energy barriers, in ωB97M-V, 8 differences between them of over 0.2 eV (0.68 on average) were 29% off, and 100% had the right sign. So ωB97M-V missed our pass mark (tenfold, with differences under 50% off and 85% right in sign). No transition metal's rate was checked, nor the slowing at low pressure. These rates aren't in the simulation.", "Rh(C2H4)2Cp": {"fastest_at_400_°C": "Rh(C2H4)2Cp → Rh(C2H4)Cp + C2H4", "log10 of a ceiling on the calculated channels' forward rate per second at 200, 300 and 400 °C": {"ωB97M-V": [0.8, 3.8, 5.6], "PBE0-D3(BJ)": [-0.7, 2.6, 4.8], "r²SCAN-D4": [-1.7, 1.7, 4.1], "ωB97M(2)": [-1.8, 1.7, 4.1], "CCSD(T)": [-0.9, 2.4, 4.7]}}, "(CH3)2NNH2": {"fastest_at_400_°C": "(CH3)2NNH2 → N(CH3)2 + NH2", "log10 of a ceiling on the calculated channels' forward rate per second at 200, 300 and 400 °C": {"ωB97M-V": [-9.6, -4.9, -1.7], "PBE0-D3(BJ)": [-8.5, -4.0, -1.1], "r²SCAN-D4": [-6.3, -2.5, 0.1], "ωB97M(2)": [-10.2, -5.3, -2.0], "CCSD(T)": [-9.4, -4.7, -1.6]}}}}, "simulated_growth": {"about": "Simulated every 25 °C. Growth is the metal's atoms a nm² in the last cycle, and counts from 0.15. It's unlimited, as in chemical vapour deposition, if it's over 30 or if a dose of the precursor by itself still deposits over a quarter as much after 200 to 1,900 s of it, on the shared steps, which lack any traps or routes that this cycle's add. That deposit may then still be changing, by tenfold or more. What one reactant deposits otherwise is named at about that share, and etching is a net loss of the metal. Such rates assume an endless supply of gas. Self-limited growth needn't be saturated, since the cycle may clear the residues that stop a reactant by itself. A window is where growth is self-limited, the metal's share of the deposit is within 9 at.% of the film's, the precursor doesn't go on depositing with its residues, and no foreign solid is named. One is named only if it's favoured at the end of every dose (in unlimited growth, of the precursor's), among the elements and the incomplete set of compounds, nearly all binary, that were calculated. The face also has to hold over one atom a nm² of each of its foreign elements, even if only in whole ligands, so a solid may be favoured within a window too. Of several, the one that gains most for each of its atoms is named, though another may be more stable. All four functionals put every checked deposition from a halide, a carbonyl or RuO4 too far uphill, by about half of its enthalpy's mean size, so a lack of growth, or etching, may be false even where they agree.", "doubt": "The precursor's carbon has no sink in the model's main runs, so any that stays shuts the face, and limits the growth by assumption. A lack of deposition by the precursor alone, or a window's upper end, is therefore no sign that it's stable. In the other limit, if its carbon can also become graphite with no barrier, which may be too easy, the precursor alone first goes on depositing at 350 °C in rev-vdW-DF2. Only bare C atoms and chains become graphite, so any other fragments can jam the face, and delay that by over 100 K.", "rev-vdW-DF2": {"outcomes": {"50 to 450 °C": "no growth of Rh, with solid C favoured", "475 to 650 °C": "self-limited growth, with solid C favoured"}, "°C": [100, 150, 200, 250, 300, 350, 400], "Rh in a cycle": [0, 0, 0, 0, 0, 0.021, 0.015], "Rh from the precursor alone, with no sink for its carbon": [0.012, 0, 0, 0, 0, 0.0053, 0], "Rh from the precursor alone, if its residues can form solids, and its carbon graphite, with no barrier": [0.028, 0, 0, 0, 0, 0.2, 3.4], "C left in broken ligands by its first dose": [7.7, 14, 15, 16, 16, 16, 16], "at_400_°C_where_the_cycles_give_no_growth": {"left_on_each_nm2": {"N*": 4.9, "CCHCHC*": 4.3, "CN*": 0.12}, "most_limiting_step": "CH* + N* → HCN*, in the dose and purge of (CH3)2NNH2. Its barrier on the bare face is 1.59 eV. Made ten times faster both ways, it raises the growth a few cycles later from 0.015 to 0.16, the most of 53 tried that pile up no residue. Over the last 20 of 200 more cycles the mean growth is 0.16 with that haste, and 0.015 without."}}, "r²SCAN+rVV10": {"outcomes": {"50 to 500 °C": "no growth of Rh, with solid C favoured", "525 to 650 °C": "self-limited growth, with solid C favoured"}, "°C": [100, 150, 200, 250, 300, 350, 400], "Rh in a cycle": [0, 0, 0, 0, 0, 0, 0], "Rh from the precursor alone, with no sink for its carbon": [0, 0.01, 0, 0, 0, 0, 0], "Rh from the precursor alone, if its residues can form solids, and its carbon graphite, with no barrier": [0, 0.0099, 0.0068, 0, 0, 0.01, 3.1], "C left in broken ligands by its first dose": [8.4, 13, 15, 16, 16, 16, 16], "at_400_°C_where_the_cycles_give_no_growth": {"left_on_each_nm2": {"N*": 5.9, "CCHCHC*": 4.4}, "most_limiting_step": "CH* + N* → HCN*, in the dose and purge of (CH3)2NNH2. Its barrier on the bare face is 1.72 eV. Made ten times faster both ways, it raises the growth a few cycles later from 0.0049 to 0.083, the most of 29 tried that pile up no residue. Over the last 20 of 200 more cycles the mean growth is 0.083 with that haste, and 0.0049 without."}}, "optB88-vdW": {"outcomes": {"50 to 400 °C": "no growth of Rh, with solid C favoured", "425 to 650 °C": "self-limited growth, with solid C favoured"}, "°C": [100, 150, 200, 250, 300, 350, 400], "Rh in a cycle": [0, 0, 0, 0, 0, 0.1, 0.15], "Rh from the precursor alone, with no sink for its carbon": [0, 0, 0, 0, 0, 0.0054, 0], "Rh from the precursor alone, if its residues can form solids, and its carbon graphite, with no barrier": [0.0055, 0, 0, 0, 0, 0.11, 3.2], "C left in broken ligands by its first dose": [5.1, 13, 15, 16, 16, 16, 16], "at_400_°C_where_the_cycles_give_no_growth": {"left_on_each_nm2": {"N*": 4.7, "CCHCHC*": 3.9, "CN*": 0.72}, "most_limiting_step": "CH3NCH2* → CH3NCH2(g), in the dose and purge of (CH3)2NNH2. Its barrier on the bare face is 1.73 eV. Made ten times faster both ways, it raises the growth a few cycles later from 0.15 to 1.1, the most of 67 tried that pile up no residue. Over the last 20 of 200 more cycles the mean growth is 1.1 with that haste, and 0.15 without."}}, "RPBE": {"outcomes": {"50 to 75 °C": "no growth of Rh, with solid C favoured", "100 to 650 °C": "no growth of Rh"}, "°C": [100, 150, 200, 250, 300, 350, 400], "Rh in a cycle": [0, 0, 0, 0, 0, 0, 0], "Rh from the precursor alone, with no sink for its carbon": [0, 0, 0, 0, 0, 0, 0], "Rh from the precursor alone, if its residues can form solids, and its carbon graphite, with no barrier": [0, 0, 0, 0, 0, 0, 0], "C left in broken ligands by its first dose": [0, 0, 0, 0, 0, 0, 0], "at_400_°C_where_the_cycles_give_no_growth": {"left_on_each_nm2": {"N*": 4.7}, "most_limiting_step": "Rh(C2H4)2(Cp)* → Rh(C2H4)2* + (Cp)*, in the dose and purge of Rh(C2H4)2Cp. Its barrier on the bare face is 0.46 eV. Made ten times faster both ways, it raises the growth a few cycles later from 8.6e-05 to 0.00072, the most of 47 tried that pile up no residue. Over the last 20 of 200 more cycles the mean growth is 0.00072 with that haste, and 8.6e-05 without."}}, "rev-vdW-DF2, if every adsorbate crowds every other": {"50 to 400 °C": "no growth of Rh, with solid C favoured", "425 to 450 °C": "self-limited growth, with solid C favoured", "475 to 650 °C": "self-limited growth"}}, "one_simulated_cycle": {"about": "Cycle 3 of rev-vdW-DF2's simulation at 475 °C, on each nm². Only the largest amounts are given.", "doses": [{"dose": "Rh(C2H4)2Cp", "gases_given_off_less_taken_up": {"HCN(g)": 1.1, "C2H4(g)": 0.48, "Rh(C2H4)2Cp(g)": -0.24, "N2(g)": 0.033}, "left_after_its_purge": {"CCHCHC*": 4.1, "N*": 2.8, "C*": 0.27, "C2*": 0.09}}, {"dose": "(CH3)2NNH2", "gases_given_off_less_taken_up": {"H2(g)": 100000, "HCN(g)": 64000, "(CH3)2NNH2(g)": -35000, "CH3NCH2(g)": 3000, "N2(g)": 1500, "NH3(g)": 14, "HN(CH3)2(g)": 0.016}, "left_after_its_purge": {"CCHCHC*": 4.1, "N*": 3.9, "C*": 0.24, "C2*": 0.099, "CN*": 0.092}}]}, "simulated_window_up_to_400_°C": {"rev-vdW-DF2": "none", "r²SCAN+rVV10": "none", "optB88-vdW": "none", "RPBE": "none", "agreement": "No functional has one.", "rev-vdW-DF2, if every adsorbate crowds every other": "none"}}